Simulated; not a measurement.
{"property": "core-level binding energies and their shifts (XPS)", "surface": "bare Cu(111)", "species": "CN (cyano radical), adsorbed whole. Its C is bonded to 3 Cu of the surface, in a hollow with no atom of the next layer beneath it.", "structure_from": "r²SCAN+rVV10 in our DFT code relaxed it, after a search with a learned potential. It's the lowest structure found in which the adsorbate stays whole, and its reactions, which may lead lower, weren't searched for. In that functional it lies at -3.98 eV from the clean slab and the free adsorbate.", "series": ["Core levels after adsorption of CN on the metals, nitrides and oxides that meet in selective deposition, changing the surface"], "slab": "The slab was cut from the bulk crystal, with 4 atomic layers. The lowest 2 are held at the bulk's places. Here its cell has 64 Cu, C and N in all, on 0.88 nm², which makes 1.14 of the added species per nm².", "definition": "A binding energy is the energy that takes one electron out of that atom's core shell, with the other electrons relaxed and the nuclei held, as in the main line of an X-ray photoelectron spectrum (XPS). It counts from the Fermi level. For a shift from a gas, the clean face's work function is added. A shift is this line less the other, so that a positive one is a higher binding energy. Its initial-state part is the change in the depth of the shell's Kohn–Sham level without a hole, and its final-state part is the rest, which is negative where the hole is better screened. Satellites, multiplets and vibrations are left out.", "method": "Plane-wave PAW DFT in VASP 6.6.1, in r²SCAN, RPBE and PBEsol, all on that one structure, with a cutoff of 450 eV, real-space projectors, Gaussian smearing of 0.15 eV, a shifted 4×4 mesh, and the Coulomb kernel cut off across the vacuum. The PAW files are Cu, C and N_GW. Each energy is the difference of two self-consistent total energies, with and without the hole (ΔSCF). The hole is spherical and has no spin, and the rest of the core is frozen. The runs have no spin. The electron goes to the Fermi level. Our own classical correction, for a charge and its mirror image with the calculated dipole, takes out the repulsion of the hole's periodic images. Charges are Bader's, from critic2, and count the hole's own. They're only a rough guide to a shift, since a hole makes its atom's basin swell, and the border between two atoms of one element moves easily. So a species' gain of Bader electrons overstates what the hole draws from the slab, most of all where its atom is bonded to the surface. A bond here is a distance within about 0.4 Å of the sum of two covalent radii.", "scale": "The calculation gives only differences, so each functional is made to match one measured line of each element, which no shift depends on: C 1s at 290.84 eV in CH4 gas (as given by Wang and Chong, 2025); N 1s at 405.52 eV in NH3 gas (as given by Jana and Herbert, 2023); Cu 2p3/2 at 932.7 eV from the Fermi level in copper (as given by the X-Ray Data Booklet).", "known_errors": "Our lab check was on faces of metals, clean and with atoms or small molecules. r²SCAN missed 19 measured shifts of the substrate's own top atoms by 0.07 eV on average, or 20% of their mean size (RPBE by 0.06 eV and PBEsol by 0.06 eV), and by 0.1 at most, and had the right sign in 15 of the 15 of 0.2 eV or more. It missed 34 binding energies by 0.20 eV on average, or 0.05% (RPBE by 0.26 eV and PBEsol by 0.27 eV), and by 0.7 at most. In a change of those from one species or surface to another it missed by 0.29 eV, or 23% of the changes' mean size. That met our own marks. It had no case like this one, with such a species on this sort of substrate, so these values' errors may be larger. On the molecules by which we chose the PAW files, r²SCAN's shifts differed on average from those of all-electron PySCF, whose whole core relaxes, by 0.05 eV for C (1%; 10 molecules; 0.03 eV in the final-state part alone), 0.04 eV for N (1%; 8 molecules; 0.02 eV in the final-state part alone) and 0.09 eV for Cu (16%; 3 molecules; 0.10 eV in the final-state part alone). In tests on Al, Cu or Ru, a line moved by 0.02 eV on average and 0.07 at most with the holes twice as far apart, at the same coverage (6 holes, in PBEsol); by 0.01 eV on average and 0.02 at most with a finer k-mesh (6 holes, in PBEsol); by 0.04 eV on average and 0.14 at most with a cutoff of 600 eV and exact projectors (6 holes, in r²SCAN). At the top of a tall species the holes' distance moved one by 0.11 eV. No thicker slab of a metal was tested. No shift of a surface species from a free molecule was checked against measurements, and such a one also has the error of the face's vacuum level. The lines are for this coverage, and include the field of the species in the other cells. In three PBEsol tests outside metals, a quarter of the coverage moved a line by 0.14 to 0.37 eV, or 14 to 27% of the species' change to the vacuum level. A line also depends on its structure: bonds 0.02 Å shorter moved one molecule's Hf 4f by 0.22 eV.", "substrate": {"about": "Its own lines are of a hole in a supercell of 64 atoms of the bulk crystal, at the slab's calculated lattice. The scales' crystals have lattices of their own, so even a pure metal's line can differ a little from the one that sets its scale.", "binding_energy_eV": {"Cu 2p3/2": {"r²SCAN": 932.8, "RPBE": 932.81, "PBEsol": 932.81}}, "clean_face's_work_function_eV": {"r²SCAN": 4.85, "RPBE": 4.61, "PBEsol": 4.92}, "work_function_with_the_species_in_r²SCAN_eV": 5.57}, "lines": [{"line": "C 1s", "atom": "C1", "which_is": "C in CN, bonded to N, and to 3 Cu of the surface", "atoms_like_it_with_itself": 1, "bond_lengths_ang": {"N": [1.18], "surface Cu": [2.03, 2.04, 2.1]}, "height_over_the_clean_face's_outermost_heavy_atom_ang": 1.5, "binding_energy_eV": {"r²SCAN": 283.99, "RPBE": 283.98, "PBEsol": 284.17}, "shifts": [{"from": "free CH4's C bonded to 4 H", "eV": {"r²SCAN": -2.0, "RPBE": -2.25, "PBEsol": -1.75}, "initial-state_part_in_r²SCAN_eV": 1.65, "final-state_part_in_r²SCAN_eV": -3.65}], "in_r²SCAN": {"bader_charge_without_and_with_the_hole_e": [0.52, -0.41], "species'_gain_of_bader_electrons_with_the_hole": 0.79, "correction_for_the_hole's_images_already_included_eV": -0.02}}, {"line": "N 1s", "atom": "N2", "which_is": "N in CN, bonded to C", "atoms_like_it_with_itself": 1, "bond_lengths_ang": {"C": [1.18]}, "height_over_the_clean_face's_outermost_heavy_atom_ang": 2.6, "binding_energy_eV": {"r²SCAN": 396.46, "RPBE": 396.44, "PBEsol": 396.55}, "shifts": [{"from": "free NH3's N bonded to 3 H", "eV": {"r²SCAN": -4.21, "RPBE": -4.47, "PBEsol": -4.05}, "initial-state_part_in_r²SCAN_eV": 0.82, "final-state_part_in_r²SCAN_eV": -5.03}], "in_r²SCAN": {"bader_charge_without_and_with_the_hole_e": [-1.13, -1.1], "species'_gain_of_bader_electrons_with_the_hole": 0.76, "correction_for_the_hole's_images_already_included_eV": -0.01}}, {"line": "Cu 2p3/2", "atom": "Cu3", "which_is": "surface Cu bonded to 9 Cu, and to C of the species", "atoms_like_it_with_itself": 3, "bond_lengths_ang": {"Cu": "2.50 to 2.56", "species C": [2.04]}, "height_over_the_clean_face's_outermost_heavy_atom_ang": 0.0, "binding_energy_eV": {"r²SCAN": 932.79, "RPBE": 932.8, "PBEsol": 932.81}, "shifts": [{"from": "the substrate's own line", "eV": {"r²SCAN": -0.01, "RPBE": -0.01, "PBEsol": 0.0}, "initial-state_part_in_r²SCAN_eV": -0.04, "final-state_part_in_r²SCAN_eV": 0.03}], "in_r²SCAN": {"bader_charge_without_and_with_the_hole_e": [0.14, 0.62], "range_of_the_like_atoms'_initial-state_shifts_from_this_one_eV": [-0.12, 0.02], "correction_for_the_hole's_images_already_included_eV": 0.0}}], "agreement_of_the_functionals": {"shifts_whose_sign_they_agree_on": 2, "shifts_whose_sign_they_disagree_on": 0, "other_shifts_within_0.1_eV_of_zero_in_one_or_more": 1, "their_mean_span": "0.31 eV, or 15% of the shifts' mean size"}, "clean_face's_top_atoms'_binding_energies_in_r²SCAN_eV": ["Cu bonded to 9 Cu, 0.0 Å deep: 932.48", "Cu bonded to 12 Cu, 2.0 Å deep: 932.77"], "structure": {"about": "In Å, with z along the outward normal. The atoms with lines are numbered, and the rest of the species and the slab's nearest atoms follow.", "cell_ang": [[10.07, 0.0, 0.0], [-5.035, 8.721, 0.0], [0.0, 0.0, 19.0]], "atoms": ["C1 0.00 0.00 0.00", "N2 -0.18 0.13 1.16", "Cu3 1.24 0.76 -1.43", "Cu -0.03 -1.44 -1.43", "Cu -1.32 0.77 -1.43", "Cu 2.47 1.46 -3.49", "Cu 3.75 0.75 -1.49", "Cu 2.49 2.94 -1.49", "Cu -0.02 1.47 -3.51", "Cu 2.51 -1.45 -1.50", "Cu -0.03 2.96 -1.50", "Cu 1.23 -0.71 -3.52", "Cu -2.58 -1.44 -1.50", "Cu 1.24 3.65 -3.52", "Cu -1.28 -0.71 -3.51", "Cu 3.75 -0.70 -3.52"]}, "run_times": ["the ground state of a slab in VASP, in PBEsol and then RPBE and then r²SCAN (66 atoms): 1,614 s on 16 vCPUs (AMD EPYC).", "a core hole of a slab in VASP, in PBEsol and then RPBE and then r²SCAN, 3 runs (66 atoms): 977 to 2,395 s each on 16 vCPUs (AMD EPYC)."]}